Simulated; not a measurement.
{"formula": "KScPuCl6", "space_group": "P-31c", "property": "orbital make-up of the electronic states", "method": {"name": "r²SCAN+U (U = 1 eV on Pu), with Löwdin's projections of the states", "program": "dft", "known_error": "We haven't tested it with a U on an f shell, and without a U another choice of orbitals often changes a share by 10 to 60% of itself, and typically moves a centre by 0.1 eV, or by 0.3 for an early metal's d and 0.7 for a metal's p."}, "notes": ["The DFT code projects the states on free atoms' orbitals, made orthogonal by Löwdin's method, and our own script averages over energy, so counts and shares are approximate.", "A shell's centre is the mean energy of the middle 80% of its filled states, over all its element's atoms, and its marks are the means around their 10% and 90% points. Its count includes its share of the bonds, so a formally empty shell has one too.", "Energies are from the valence-band top, and states are counted down to −12 eV, or −17 for K 3p, Sc 3d, Pu 6d and Cl 3p. A shell may have gaps between its marks, so its centre is a mean and needn't be a level. Weight in a distant band can pull a mark far out, and the centre too.", "The U lowers the filled states of the shell that it acts on and raises the empty ones, so these figures depend on its size.", "In reality the 5f states of Pu are much changed by spin–orbit coupling and by correlation, which are left out, so their figures are only a rough guide.", "The shares of the highest filled and the lowest empty state are means over any states that are degenerate with them. Those within 0.3 eV can differ, since a flatter band nearby can outweigh that state.", "The rest of the states lies in shells that aren't named, such as most elements' outer s, or in no orbital, as between the atoms. Most metals' empty p shells aren't projected on, so their neighbours' counts and shares take in part of that weight.", "The d shells of Sc and Pu are wide enough to take in part of the neighbours' states, so their weight in the filled states can be too high.", "The remaining notes are on the crystal's structure and ground state.", "The ground state's two gaps alone don't show whether spin–orbit coupling has inverted the bands.", "With spin–orbit coupling a gap in r²SCAN+U is usually too narrow, unless the bands are inverted, so it needn't be nearer the real one than the gap without.", "r²SCAN+U can choose the wrong magnetic order, or give one to a crystal that really has none."], "caution": "The crystal's structure or ground state is in some doubt; see the notes after the results.", "structure": {"cell": {"a": 7.022, "c": 13.131}, "sites": [["K", "2b", 0, 0, 0], ["Sc", "2c", "1/3", "2/3", 0.25], ["Pu", "2d", "2/3", "1/3", 0.25], ["Cl", "12i", 0.0346, 0.3806, 0.1387]], "relaxed_in": "r²SCAN+U (U = 1 eV on Pu)", "starting_structure": "a calculated one from the Alexandria database"}, "values": {"filled_shells": {"K 3p": {"electrons_per_atom": 5.9, "centre_eV": -15.39, "lower_mark_eV": -15.4, "upper_mark_eV": -15.4}, "Sc 3d": {"electrons_per_atom": 1.4, "centre_eV": -5.48, "lower_mark_eV": -6.3, "upper_mark_eV": -0.8}, "Pu 6d": {"electrons_per_atom": 1.0, "centre_eV": -5.82, "lower_mark_eV": -6.5, "upper_mark_eV": -4.8}, "Pu 5f": {"electrons_per_atom": 5.8, "centre_eV": -0.59, "lower_mark_eV": -1.4, "upper_mark_eV": -0.1}, "Cl 3p": {"electrons_per_atom": 5.5, "centre_eV": -5.48, "lower_mark_eV": -6.4, "upper_mark_eV": -4.7}}, "shares_within_0.3_eV_of_the_valence_band_top_percent": {"Pu 5f": 88, "Sc 3d": 8, "Cl 3p": 2, "Pu 6d": 1, "the rest": 1}, "shares_within_0.3_eV_of_the_conduction_band_bottom_percent": {"Sc 3d": 81, "Cl 3p": 8, "Pu 5f": 5, "Pu 6d": 2, "the rest": 4}, "shares_of_the_highest_filled_state_percent": {"Pu 5f": 92, "Cl 3p": 4, "Sc 3d": 3, "the rest": 1}, "shares_of_the_lowest_empty_state_percent": {"Sc 3d": 85, "Cl 3p": 6, "Pu 6d": 4, "Pu 5f": 1, "the rest": 5}, "other_spins_edge_below_the_valence_band_top_eV": 4.52, "other_spins_edge_above_the_conduction_band_bottom_eV": 0.22, "top_and_bottom_have_opposite_spins": false}, "ground_state": {"method": "r²SCAN+U", "program": "dft", "energy_above_hull_meV_per_atom": 18, "magnetic_order": "ferromagnetic", "kind_of_order_is_decided_in_this_method": false}, "notes_on_the_results": {"notes": ["The highest energy at which K 3p holds most of the states is −15.37 eV, and the next band begins 8.45 eV above that.", "The remaining notes are on the crystal's structure and ground state.", "The ground state's moments on plutonium are the spins alone, without the orbital moments that spin–orbit coupling brings. The real moments on plutonium, and their order, may be quite different, or they may vanish.", "The magnetic order is undecided, since the lowest states are too close to rank with confidence.", "In its magnetic order, a distortion strains the crystal by up to 0.3% and shifts atoms by up to 0.02 Å, which is averaged out in the structure that is given.", "The electrons with a U may settle in several states, and this is the lowest that a search found in this cell."]}, "run_times": {"this_property": ["r²SCAN+U single point with density of states (18 atoms, 75 k-points, 405-point k-mesh for the density of states, spin-polarised): 4.3 min on 16 vCPUs (Intel Xeon)."]}}